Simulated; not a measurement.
{"formula": "BaTi2O5", "space_group": "Pnma", "property": "point defect", "of": {"defect": "Ta on Ti's site", "site": ["Ti", "4c", 0.2662, 0.25, 0.8974]}, "method": {"name": "HSE06 supercell at one k-point, with the atoms held where r²SCAN left them after a search in PBEsol, and corrected for its size", "program": "VASP 6.6.1, with our DFT code for the band gap and the permittivities, and pydefect 0.10.1 for the correction", "known_error": "Twenty donors' levels were 0.13 eV from measured ones on average, but the eight deeper than 0.1 eV were 0.3 off and the worst 1.2."}, "notes": ["Charges from +1 to −1 were calculated, in a supercell of 96 atoms whose images lie 10.3 Å apart. There, at one mean-value k-point, away from Γ, VASP relaxed nine defect structures with PBEsol, and then, with r²SCAN, the best at each charge that the defect held. A relaxation stops, often at its first step in the second functional, once it is predicted to gain under 4 meV more in the first or 8 meV in the second, and that gain is counted. One that runs out of steps may have up to 50 meV left. The size correction (after Kumagai and Oba) uses a static permittivity of 15 to 25 by axis. Of two sites it is on the one that is lowest at a charge of +1, by 0.28 eV in PBEsol. Its other charges were started only there, and on another site its levels may differ.", "Only the nearest neighbours are listed, so longer bonds may be left out.", "In such a compound of Ti, HSE06's gap may be too wide as well as too narrow, and the levels' depths err with it.", "The remaining notes are on the crystal's structure and ground state.", "In a wide-gap oxide of Ti, V, Nb, Ta, Mo or W, the gap in r²SCAN is typically 0 to 15% below the measured edge of absorption, by our tests."], "caution": "Some of these results are doubtful; see the notes after them.", "values": {"host_band_gap_eV": 4.54, "stable_charges": [1, 0], "further_charges_may_be_stable": true, "transition_levels": [{"charges": "+1/0", "above_valence_band_eV": 4.18, "below_conduction_band_eV": 0.36}]}, "structure": {"cell": {"a": 10.304, "b": 3.919, "c": 10.913}, "sites": [["Ba", "4c", 0.05, 0.25, 0.177], ["Ti", "4c", 0.1468, 0.25, 0.5923], ["Ti", "4c", 0.2662, 0.25, 0.8974], ["O", "4c", 0.0996, 0.25, 0.9246], ["O", "4c", 0.1992, 0.25, 0.417], ["O", "4c", 0.2654, 0.25, 0.7201], ["O", "4c", 0.3258, 0.25, 0.0694], ["O", "4c", 0.4893, 0.25, 0.8508]], "relaxed_in": "r²SCAN", "starting_structure": "a calculated one from the Materials Project"}, "ground_state": {"method": "r²SCAN", "program": "our DFT code", "energy_above_hull_meV_per_atom": 1, "magnetic_order": "none"}, "notes_on_the_results": {"notes": ["VASP then ran HSE06 on two of the defect's structures and on the perfect cell, with the atoms held. Those are the states that were stable in r²SCAN or might become so, and the hybrid hasn't tested any other charge. The valence-band top is the perfect cell's highest level, moved by r²SCAN's step from its k-point to the true top, and the gap of 4.5 eV is HSE06's by our DFT code.", "As the Fermi level rises through the gap, the defect's charge goes from +1 to 0. (+1/0) lies 4.18 eV above the valence-band top and 0.36 eV below the conduction-band bottom. No negative state was found to be stable in the gap (but no starting structure put a second electron into the first one's distortion).", "Counting from the valence-band top, the study from r²SCAN's energies, in the same gap, has (+1/0) at 4.02 eV. That study's energy at a charge of 0 isn't plain r²SCAN's, whose self-interaction tends to spread a carrier. The trapped electron's energy is taken from its orbital, as calculated in the same structure without that carrier.", "At a charge of +1, it has 6 O at 1.84 to 2.19 Å, where Ti had 6 O at 1.74 to 2.35 Å. At a charge of 0, with one unpaired electron and 61% of the atoms' spin on one Ti, it has 6 O at 1.84 to 2.21 Å, where Ti had 6 O at 1.74 to 2.35 Å.", "At a charge of 0, HSE06 leaves a force of 0.7 eV/Å, net of any in the perfect cell, on an atom, so that state might gain up to some tenths of an eV by relaxing. With self-interaction taken out, the study in r²SCAN traps an electron 0.51 eV from the conduction-band bottom, at a charge of 0. Methods can differ by half an eV or more on such a carrier, even on one structure.", "Where Ta has a partly filled d or f shell, its levels are less sure, since its structures and spins are r²SCAN's, and a hybrid too can misplace such a shell. At a charge of −1 the extra electrons spread widely from each of the search's usual starting structures that settled in PBEsol, whose conduction band lies too low. So four distorted starting structures were relaxed again at a k-point where that band lies 0.24 eV higher. None gave a settled structure with those electrons localised in the gap. A DX centre isn't ruled out."]}, "run_times": {"this_property": ["Our DFT code, r²SCAN single point (32 atoms, 24 k-points): 22 s on 4 vCPUs (AMD EPYC).", "Our DFT code, HSE06 single point with band energies (32 atoms, 12 k-points, bands at 1 k-point): 1.8 min on 16 vCPUs (AMD EPYC).", "Our DFT code, r²SCAN single point with band energies (32 atoms, 48 k-points, bands at 4 k-points): 11 s on 16 vCPUs (AMD EPYC).", "Our DFT code, r²SCAN DFPT Γ-point phonons, permittivity and Born charges with their ground state (32 atoms, 24 k-points, further k-points of its own for the field's response): 1.7 min on 16 vCPUs (AMD EPYC).", "pydefect, finite-size charge corrections, 16 runs: 2 to 4 s each on 4 vCPUs (AMD EPYC), summing to 43 s.", "Its runs, timed or not, include those on the perfect crystal, and the semilocal search for the defect's structures."]}}